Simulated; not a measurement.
{"formula": "Sr2Zn5Al3", "space_group": "P-4m2", "property": "relaxed structure and formation energy", "method": {"name": "r²SCAN", "program": "dft", "known_error": "On alloys and other crystals with few anions or none in our tests, it missed measured formation enthalpies by 0.05 eV per atom and volumes by 1.5% on average. Its competing phases and elements may have used any of our builds. Put on one zero, their energies agreed within 0.13 meV per atom in nine of ten, but about one magnetic run in fifty ended in another state."}, "notes": ["A learned potential took the relaxation's first steps, and DFT finished it. No distortion of lower symmetry was looked for, except any that an order of spins or orbitals brings, so the crystal may be unstable against one.", "The hull is built from a list of measured and predicted phases of these elements, in the same method. Most of those were relaxed by a learned potential and then loosely by DFT, which in a few left the potential's cell as it was.", "The states at the Fermi level are averaged over about 0.1 eV.", "A label such as Zn1 counts that element's sites, in the structure's order.", "The formation energy is relative to fcc Sr (ferromagnetic in r²SCAN, unlike the real metal; the moments lower that metal by about 8 meV per Sr atom), hcp Zn and fcc Al.", "Our list of phases has no other structure of this formula, so none was compared."], "structure": {"cell": {"a": 4.395, "c": 10.728}, "sites": [["Sr", "2g", 0, 0.5, 0.2428], ["Zn", "1a", 0, 0, 0], ["Zn", "1b", 0.5, 0.5, 0], ["Zn", "1c", 0.5, 0.5, 0.5], ["Zn", "2g", 0, 0.5, 0.8787], ["Al", "1d", 0, 0, 0.5], ["Al", "2g", 0, 0.5, 0.6387]], "relaxed_in": "r²SCAN", "before_relaxation": {"source": "a calculated one from the Alexandria database", "space_group": "P-4m2", "cell": {"a": 4.505, "c": 10.493}, "sites": [["Sr", "2g", 0, 0.5, 0.2463], ["Zn", "1a", 0, 0, 0], ["Zn", "1b", 0.5, 0.5, 0], ["Zn", "1c", 0.5, 0.5, 0.5], ["Zn", "2g", 0, 0.5, 0.8812], ["Al", "1d", 0, 0, 0.5], ["Al", "2g", 0, 0.5, 0.6378]]}}, "values": {"formation_energy_eV_per_atom": -0.25, "energy_above_hull_meV_per_atom": 61, "cohesive_energy_eV_per_atom": 2.42, "band_gap_eV": 0.0, "states_at_fermi_level_per_eV_per_atom": 0.43, "unenhanced_sommerfeld_coefficient_mJ_per_K2_per_mol_of_atoms": 1.01, "density_g_per_cm3": 4.67, "volume_Å3_per_atom": 20.72, "magnetic_order": "none", "dimensions_of_bonding": 3, "is_polar": false, "nearest_neighbours_Å": {"Zn–Zn": 2.55, "Zn–Al": 2.58, "Al–Al": 2.65, "Sr–Al": 3.36}, "neighbours": {"Sr": "6 Al (4 at 3.36 and 2 at 3.53 Å) and 10 Zn (4 at 3.37, 4 at 3.41 and 2 at 3.53 Å)", "Zn1 and Zn2": "8 Zn (4 at 2.55 and 4 at 3.11 Å) and 4 Sr at 3.41 Å [distorted cuboctahedron]", "Zn3": "8 Al (4 at 2.65 and 4 at 3.11 Å) and 4 Sr at 3.53 Å [distorted cuboctahedron]", "Zn4": "4 Zn at 2.55 Å, 1 Al at 2.58 Å and 4 Sr at 3.37 Å", "Al1": "4 Al at 2.65 Å, 4 Zn at 3.11 Å and 4 Sr at 3.53 Å [distorted cuboctahedron]", "Al2": "3 Zn (1 at 2.58 and 2 at 2.65 Å), 2 Al at 2.65 Å and 4 Sr at 3.36 Å"}, "lowest_mixture_of_other_formulas": [{"formula": "SrZn2Al2", "space_group": "I4/mmm", "share_of_atoms": 0.75, "formation_energy_eV_per_atom": -0.329, "structure_is_by_analogy": true}, {"formula": "SrZn5", "space_group": "Pnma", "share_of_atoms": 0.2, "formation_energy_eV_per_atom": -0.26, "structure_is_from": "the Materials Project"}, {"formula": "SrZn2", "space_group": "Imma", "share_of_atoms": 0.05, "formation_energy_eV_per_atom": -0.246, "structure_is_from": "the Materials Project"}], "energy_above_that_mixture_meV_per_atom": 61}, "notes_on_the_results": {"notes": ["No lower state came from starting with parallel spins."]}, "run_times": {"relaxation_and_ground_state": ["The learned potential PET-MAD, first guess at the structure, which DFT may not use (10 atoms): 10 s on 4 vCPUs (AMD EPYC).", "r²SCAN single point, 5 runs (10 atoms): from 8 s (192 k-points, light settings) to 18 s (432 k-points) on 4 vCPUs (AMD EPYC), summing to 66 s.", "r²SCAN relaxation (10 atoms, 196 k-points, 6 steps): 9 s on 16 vCPUs (AMD EPYC).", "r²SCAN single point with band energies (10 atoms, 256 k-points, bands at 121 k-points): 12 s on 16 vCPUs (AMD EPYC).", "Together these used 11 vCPU-minutes."]}}